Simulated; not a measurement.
{"material": "amorphous Hf₆₇Al₁₈La₁₅ oxide", "family": "amorphous high-κ oxides", "design": {"base": "Hf", "second": "La", "second_percent": 15, "third": "Al", "third_percent": 18, "fourth": null, "fourth_percent": 0, "nitrogen": 0}, "nominal_atomic_percent": {"Al": 6.35, "Hf": 23.63, "La": 5.29, "O": 64.73}, "method": "One cell of this glass, which learned potentials quenched from the melt and DFT then relaxed. One cell's values scatter about the glass's. Springs kept the hot anions from pairing. So fast a quench leaves more disorder than a real glass has, and the composition may really crystallise or unmix. VASP then calculated the cells in r²SCAN+rVV10 at one k-point, without spin. A learned potential proposes how the ions follow a strain or a field, and directions in which it slides are pinned. That can leave one cell's modulus a fifth too high. The moduli are Voigt's averages, an upper bound. Neighbours are counted within 1.32 times the cation's usual distance to its three nearest anions, and their means are over the cations. The mean bond length averages each kind of bond's median. The formation energy is from the elements' crystals and molecules, with no correction. The electrons' responses are plain r²SCAN's. The spectrum is of independent electrons on a finer mesh, with the empty bands raised by HSE06's shift. Tauc's line is fitted where α is 30,000 to 200,000 per cm, and no gap is given where it ends well below the cells' lowest transitions. The index is at 633 nm, from ε∞ in a finite field, with that spectrum's dispersion.", "check_against_measurements": {"summary": "Against measurements on dense films and bulk glasses of oxides and oxynitrides, this method's mean error, and its root-mean-square error in a change, were: density 1% low and 5% (45 cases); Young's modulus 18% low and 21% (29 cases); index 1% high and 3% (34 cases); dielectric constant κ 3% low and 37% (76 cases); Tauc gap 13% low and 23% (31 cases, and 1 with no value). Over amorphous materials of all sorts, they were 1% high and 2% for 50 bond lengths, and 1% high and 13% for 53 coordination numbers. No formation energy or thermal conductivity was compared.", "properties": {"density": {"bar": "met", "least_change_taken_as_resolved": "12%"}, "Young's modulus": {"bar": "missed, with an error in a change of 21% (23% among films), against a bar of 11% and 64% for predicting no change", "least_change_taken_as_resolved": "26%"}, "refractive index": {"bar": "missed, with an error in a change of 4.1% among films, against a bar of 3.5% and 19% for predicting no change", "least_change_taken_as_resolved": "7%"}, "dielectric constant κ": {"bar": "missed, with an error in a change of 37% (45% among films), against a bar of 15% and 90% for predicting no change", "least_change_taken_as_resolved": "57%"}, "Tauc gap": {"bar": "missed, with an error in a change of 23%, against a bar of 9% and 39% for predicting no change", "least_change_taken_as_resolved": "26%"}, "mean bond length": {"bar": "missed, with an error in a change of 2.7% among films, against a bar of 2% and 22% for predicting no change", "least_change_taken_as_resolved": "4%"}, "mean coordination number": {"bar": "missed, with an error in a change of 13% (15% among films), against a bar of 10% and 69% for predicting no change", "least_change_taken_as_resolved": "17%"}}}, "atoms_in_the_cell": {"Al": 6, "Hf": 24, "La": 6, "O": 66}, "density_g_per_cm3": 7.945, "youngs_modulus_gpa": 125.792, "mean_coordination": 6.139, "mean_bond_length_angstrom": 2.149, "formation_energy_ev_per_atom": -3.664, "static_dielectric_constant": 17.567, "refractive_index": 2.017, "tauc_gap_ev": 5.491, "bulk_modulus_gpa": 118.361, "shear_modulus_gpa": 47.545, "electronic_dielectric_constant": 3.959, "hse06_gap_between_levels_at_gamma_ev": 5.489, "failures": [], "structure_from_the_learned_potential": {"cubic_cell_side_angstrom": 11.025, "positions_angstrom": {"Al": [[1.494, 0.287, 2.962], [0.717, 7.542, 9.83], [4.286, 9.637, 2.325], [2.987, 5.276, 9.944], [8.202, 5.991, 2.084], [7.501, 5.803, 8.046]], "Hf": [[9.565, 8.174, 7.805], [9.728, 5.277, 10.516], [0.482, 2.278, 4.966], [9.434, 4.797, 5.571], [3.827, 2.059, 10.175], [10.563, 7.467, 4.65], [8.409, 10.861, 9.45], [10.749, 4.294, 2.302], [8.023, 8.533, 0.536], [5.796, 5.729, 10.795], [9.467, 0.652, 2.181], [2.2, 10.19, 0.239], [9.592, 10.684, 5.547], [3.501, 7.11, 7.685], [6.389, 1.243, 7.427], [7.424, 9.353, 3.538], [4.813, 4.029, 7.889], [9.382, 2.594, 7.946], [6.18, 9.023, 7.008], [2.729, 8.752, 5.088], [0.161, 1.631, 10.7], [0.962, 10.473, 7.757], [5.285, 9.522, 10.201], [2.251, 5.195, 5.194]], "La": [[7.287, 2.78, 0.264], [5.832, 6.241, 4.776], [3.676, 1.236, 5.441], [3.492, 3.29, 2.311], [2.411, 6.874, 1.982], [7.08, 2.378, 4.283]], "O": [[3.569, 5.247, 6.781], [9.265, 0.8, 0.079], [4.744, 8.554, 8.526], [7.359, 7.569, 2.522], [0.592, 0.038, 1.309], [4.516, 8.011, 6.11], [7.659, 5.445, 9.807], [3.791, 5.509, 3.911], [5.706, 10.89, 6.12], [3.832, 8.336, 3.417], [9.045, 6.856, 0.679], [6.555, 5.192, 1.515], [3.904, 11.007, 10.279], [9.408, 6.8, 6.264], [7.536, 7.597, 7.922], [4.468, 5.946, 9.114], [6.867, 8.395, 5.217], [0.235, 0.742, 6.302], [8.614, 9.983, 7.288], [10.862, 9.137, 6.315], [2.061, 7.157, 6.206], [0.39, 8.84, 8.707], [3.026, 3.733, 9.146], [1.386, 0.176, 9.66], [7.649, 1.821, 8.998], [6.253, 7.727, 10.838], [2.07, 6.605, 9.224], [10.049, 3.34, 4.048], [10.706, 2.446, 1.518], [8.759, 9.807, 1.896], [4.815, 2.251, 3.837], [1.327, 8.341, 0.252], [9.019, 8.993, 9.823], [4.965, 2.322, 0.724], [2.629, 9.927, 6.938], [0.281, 5.546, 5.221], [1.267, 7.95, 3.801], [8.227, 0.198, 4.114], [4.576, 1.825, 8.244], [2.285, 10.576, 4.428], [10.178, 0.842, 8.733], [9.37, 9.015, 4.343], [10.58, 3.305, 6.534], [10.144, 3.317, 9.798], [6.093, 5.471, 7.094], [7.943, 1.907, 2.208], [10.31, 6.66, 9.179], [5.648, 3.834, 9.76], [1.55, 4.781, 3.026], [2.981, 10.806, 2.019], [2.177, 3.219, 5.637], [9.65, 6.069, 3.317], [7.632, 4.697, 4.62], [8.594, 4.5, 7.483], [2.107, 2.226, 0.18], [3.719, 5.401, 0.528], [10.803, 0.529, 3.81], [8.316, 1.549, 6.444], [0.422, 5.37, 0.567], [6.445, 10.475, 8.576], [6.994, 10.312, 10.951], [1.903, 1.94, 3.466], [5.739, 2.859, 6.381], [8.948, 4.466, 1.278], [3.959, 8.892, 0.699], [5.824, 10.2, 2.783]]}}, "structure_relaxed_by_dft": {"cubic_cell_side_angstrom": 10.981, "positions_angstrom": {"Al": [[1.496, 0.298, 2.949], [0.686, 7.511, 9.81], [4.286, 9.612, 2.303], [2.931, 5.229, 9.892], [8.154, 5.944, 2.094], [7.466, 5.783, 8.017]], "Hf": [[9.535, 8.14, 7.782], [9.668, 5.248, 10.467], [0.477, 2.279, 4.947], [9.385, 4.782, 5.548], [3.827, 2.067, 10.111], [10.548, 7.447, 4.662], [8.403, 10.806, 9.413], [10.694, 4.292, 2.298], [7.984, 8.487, 0.541], [5.74, 5.694, 10.751], [9.436, 0.643, 2.172], [2.194, 10.153, 0.244], [9.565, 10.644, 5.523], [3.462, 7.081, 7.663], [6.368, 1.228, 7.402], [7.402, 9.31, 3.529], [4.776, 4.011, 7.82], [9.358, 2.584, 7.916], [6.132, 8.979, 6.986], [2.729, 8.731, 5.071], [0.172, 1.642, 10.663], [0.962, 10.448, 7.74], [5.276, 9.488, 10.164], [2.237, 5.187, 5.152]], "La": [[7.258, 2.745, 0.254], [5.8, 6.238, 4.705], [3.655, 1.246, 5.461], [3.477, 3.272, 2.294], [2.42, 6.86, 1.961], [7.049, 2.363, 4.267]], "O": [[3.556, 5.25, 6.721], [9.246, 0.788, 0.083], [4.708, 8.509, 8.509], [7.309, 7.511, 2.54], [0.596, 0.044, 1.312], [4.485, 7.986, 6.087], [7.598, 5.386, 9.774], [3.778, 5.5, 3.854], [5.694, 10.844, 6.078], [3.858, 8.321, 3.413], [9.002, 6.81, 0.686], [6.507, 5.153, 1.513], [3.911, 10.978, 10.256], [9.357, 6.771, 6.248], [7.506, 7.577, 7.913], [4.427, 5.901, 9.08], [6.841, 8.365, 5.209], [0.245, 0.747, 6.284], [8.624, 9.962, 7.29], [10.842, 9.093, 6.279], [2.021, 7.147, 6.183], [0.401, 8.804, 8.675], [2.975, 3.706, 9.058], [1.417, 0.201, 9.62], [7.632, 1.798, 8.957], [6.204, 7.684, 10.812], [2.037, 6.579, 9.194], [9.994, 3.33, 4.029], [10.666, 2.436, 1.525], [8.741, 9.742, 1.896], [4.793, 2.25, 3.841], [1.304, 8.319, 0.261], [9.006, 8.938, 9.801], [4.952, 2.303, 0.728], [2.638, 9.916, 6.92], [0.274, 5.52, 5.217], [1.284, 7.912, 3.774], [8.204, 0.193, 4.09], [4.523, 1.784, 8.16], [2.273, 10.545, 4.414], [10.174, 0.841, 8.705], [9.327, 8.964, 4.335], [10.542, 3.299, 6.506], [10.097, 3.299, 9.768], [6.059, 5.464, 7.069], [7.925, 1.909, 2.198], [10.249, 6.625, 9.132], [5.578, 3.759, 9.699], [1.532, 4.79, 3.027], [2.98, 10.779, 2.016], [2.166, 3.223, 5.628], [9.622, 6.037, 3.307], [7.596, 4.696, 4.562], [8.555, 4.477, 7.464], [2.117, 2.242, 0.189], [3.68, 5.336, 0.517], [10.768, 0.523, 3.803], [8.289, 1.538, 6.41], [0.416, 5.355, 0.551], [6.429, 10.418, 8.537], [6.99, 10.272, 10.903], [1.889, 1.951, 3.454], [5.728, 2.848, 6.349], [8.898, 4.434, 1.267], [3.92, 8.849, 0.694], [5.848, 10.164, 2.675]]}}, "run_times": ["melt and quench on the learned potential PET-MAD-S 1.6, 6 runs (102 atoms): 4,346 to 5,579 s each on 4 vCPUs (AMD EPYC, Intel Xeon).", "r²SCAN+rVV10 relaxation in VASP, 6 runs (102 atoms): 339 to 941 s each on 16 vCPUs (AMD EPYC, Intel Xeon).", "r²SCAN response to a field in VASP, 4 runs (102 atoms): 1,287 to 1,973 s each on 16 vCPUs (AMD EPYC, Intel Xeon).", "r²SCAN+rVV10 force constants in VASP, 4 runs (102 atoms): 701 to 1,184 s each on 16 vCPUs (AMD EPYC, Intel Xeon).", "r²SCAN+rVV10 elastic constants in VASP, 6 runs (102 atoms): 1,167 to 2,164 s each on 16 vCPUs (AMD EPYC, Intel Xeon).", "HSE06 levels in VASP, 4 runs (102 atoms): 243 to 456 s each on 16 vCPUs (AMD EPYC, Intel Xeon).", "r²SCAN optical spectrum in VASP, 4 runs (102 atoms): 663 to 1,108 s each on 16 vCPUs (AMD EPYC, Intel Xeon)."]}